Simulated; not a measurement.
{"formula": "YBi3S6", "space_group": "P2_1/m", "property": "refractive index and optical absorption", "method": {"name": "r²SCAN+rVV10 by independent particles, moved to HSE06's gap, without excitons, local fields, phonons or spin–orbit coupling", "program": "dft", "known_error": "In our tests on 54 crystals with direct gaps over 1.2 eV, it missed the refractive index measured below the gap by 3% on average, while Abbe numbers were about a quarter too high, and absorption near the edge was often only half the measured."}, "notes": ["If p, d or f levels of Bi form a band edge, spin–orbit coupling mixes them, which can brighten a weak or forbidden transition, though not one that parity forbids, and can shrink the spread between polarisations.", "The onsets share the error of HSE06's gap. In our tests on 56 compounds of Tl, Pb or Bi, HSE06 without spin–orbit coupling missed the measured gap by 0.5 eV on average, and was usually too wide.", "Coordinates of k are in the reciprocal axes of the conventional cell.", "The remaining notes are on the crystal's structure and ground state.", "Without spin–orbit coupling, the gap in r²SCAN+rVV10 of a compound of Pb, Bi or Po can be far wider than the real one, as it is in PbTe and Bi₂Te₃.", "With spin–orbit coupling a gap in r²SCAN+rVV10 is usually too narrow, so it needn't be nearer the real one than the gap without."], "caution": "Some of these results are doubtful; see the notes after them.", "structure": {"cell": {"a": 11.54, "b": 3.937, "c": 11.412, "beta": 104.89}, "sites": [["Y", "2e", 0.1848, 0.25, 0.0367], ["Bi", "2e", 0.334, 0.25, 0.4236], ["Bi", "2e", 0.589, 0.25, 0.1548], ["Bi", "2e", 0.9865, 0.25, 0.6936], ["S", "2e", 0.1174, 0.25, 0.4669], ["S", "2e", 0.254, 0.25, 0.8075], ["S", "2e", 0.5951, 0.25, 0.4167], ["S", "2e", 0.6198, 0.25, 0.9331], ["S", "2e", 0.7897, 0.25, 0.7707], ["S", "2e", 0.9598, 0.25, 0.1046]], "relaxed_in": "r²SCAN+rVV10", "starting_structure": "a calculated one from the Alexandria database"}, "values": {"refractive_index_at_long_wavelengths": 3.11, "electronic_permittivity": 9.68, "refractive_index_at_589_nm": 3.6, "refractive_index_at_589_nm_by_polarisation": {"nearly perpendicular to the ab plane": 3.56, "along b": 3.57, "at 8° from a": 3.66}, "birefringence_at_long_wavelengths": 0.041, "birefringence_at_589_nm": 0.098, "abbe_number": null, "onset_of_direct_absorption_at_1_per_μm_eV": 2.14, "onset_above_band_gap_eV": 0.36, "onset_of_direct_absorption_at_10_per_μm_eV": 2.71, "direct_absorption_at_589_nm_per_μm": 0.58, "efficiency_of_an_ideal_solar_cell_0.5_μm_thick_by_direct_absorption_percent": 16.1}, "ground_state": {"method": "r²SCAN+rVV10", "program": "dft", "energy_above_hull_meV_per_atom": 19, "magnetic_order": "none"}, "notes_on_the_results": {"notes": ["Every transition is moved up by 0.40 eV, which makes the least direct gap 2.00 eV, as in HSE06. The band gap in HSE06 is 1.79 eV, and without phonons nothing is absorbed between the two.", "The transition across r²SCAN+rVV10's least direct gap, at the zone-boundary point k = (0, 0, 0.5), is weak: its Kane energy 2|p|²/m is 0.11 eV, as a mean over polarisations. The first transition at that point whose mean Kane energy is 1 eV or more lies 0.76 eV higher.", "Some polarisation reaches 1 per μm at 2.11 eV, and at 2.20 eV all of them do, a spread of 0.10 eV. The first polarisation lies at 47° from a and the last along c, 55° apart. In between, the strongest absorption falls back to 1.8 per μm, at 2.20 eV.", "Up to 9 eV, the mean ε₂, smoothed by 0.1 eV, has a peak of 18 at 4.2 eV.", "Light of 589 nm lies above the direct gap, so the index there is the real part of a complex one, which we haven't tested and which can change fast with the wavelength. The mean index rises by 0.5157 from 656 to 486 nm, for an Abbe number of 5.0, which doesn't count, since the crystal absorbs at or near those wavelengths.", "Sunlight (AM1.5G) offers 20.0 mA/cm² above the band gap of 1.79 eV, of which a film 500 nm thick on a mirror, with no reflection at its front, absorbs 11.9 by direct transitions. With only the radiative loss of a perfect absorber with that gap, a film's efficiency would be 16.1%.", "Spin–orbit coupling, which is left out, narrows the least direct gap by 0.61 eV, and may move the onsets by as much. The absorption at 589 nm could then be much stronger. A solar cell's efficiency could be far from this one."]}, "run_times": {"this_property": ["HSE06 single point with band energies (20 atoms, 36 k-points, bands at 5 k-points): 27 s on 32 vCPUs (AMD EPYC).", "r²SCAN+rVV10 single point with independent-particle optics, 2 runs (20 atoms, 36 k-points): 20 s (1 k-point for the optics, 45 empty bands) and 9.9 min (101 empty bands, k·p interpolation between the k-points) on 16 vCPUs (AMD EPYC).", "Together these used 3.0 vCPU-hours."]}}